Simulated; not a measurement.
{"material": "In(101) on BeO(10−10) (wurtzite structure)", "family": "metal films on oxides and halides", "design": {"metal": "In(101)", "substrate": "BeO(10-10)"}, "interface": "In(101) on BeO(10−10) (wurtzite structure)", "metal_structure": "body-centred tetragonal", "model": "A clean film on a clean face, at 0 K. It is strained to a common cell with at least six of its atoms to a layer, and never to a smaller one or a multiple of that, even where the two lattices match, so it usually meets the face at many different sites. The work of adhesion is the work to part them, or twice the metal's surface energy if that is less. The contact angle follows from it by the Young–Dupré equation.", "method": "r²SCAN+rVV10 with PAW, in the DFT code. The learned potential PET-MAD searched for the face's reconstruction and the film's placing, and DFT relaxed the lowest that it found, with the ceramic's lower half held and the film's outer layers rigid. There is no dipole correction. Each material's crystal, the ceramic's surface energy and the metal's were calculated once beforehand, and aren't among this design's timed runs. The crystals are from the DFT code, and a surface energy whose method isn't given above is from the DFT code.", "check_against_measurements": {"summary": "The work of adhesion was compared with published wetting, mostly read at second hand (Harding 1970, Ogino 1973, Li 1992, Gladkikh 2015, and others). Nearly all is of liquid drops, whose works were divided by 0.78, the median ratio of the liquids' measured tensions to the calculated surface energies. On 46 pairs, changes were 0.73 J/m² off, against 0.84 for predicting none, but changes of substrate alone were no better than predicting none, and Fe, Co and Ni on silica came out about 1 J/m² too low. So the least change is supported only for a change of metal. A single contact angle, fitted to all pairs, does better, at 0.60. Pairs that reacted in the laboratory were left out, though some are allowed here, such as Ti on MgO. The angle was not scored, and the height and the barrier are unchecked. Three pairs that were found later, on Y₂O₃ and BaTiO₃, were missed by 0.4 to 0.6 J/m², and leave those figures nearly as they are. Only 16 of the listed crystals were compared, so the rest are unchecked, as are films of Sb, Bi and compounds.", "properties": {"work of adhesion": {"bar": "missed, with an error in a change of 0.73 J/m² where at most 0.45 was allowed, and 73% of signs right where 80% were needed", "least_change_taken_as_resolved": "0.8 J/m²"}}, "failed": {"a work of adhesion's change between two substrates": "an error in a change of 0.68 J/m², against a bar of 0.45 and 0.60 for predicting no change"}}, "known_limit": "The work to part is the strained film's, while the metal's surface energy is the unstrained one. The contact angle, the cap on the work of adhesion and any interface energy therefore mix the two, and may be biased where the strain changes the film's area by over 5%, as it does in this cell. The size of that bias wasn't calculated.", "work_of_adhesion_J_per_m2": 0.38, "work_to_part_J_per_m2": 0.38, "work_to_part_before_sides_relax_J_per_m2": 0.4, "work_to_part_by_PET_MAD_J_per_m2": 0.17, "given_back_as_sides_relax_J_per_m2": {"film": 0.01, "ceramic": 0.01}, "contact_angle_degrees": null, "metal_surface_energy_J_per_m2": 0.52, "ceramic_surface_energy_mean_of_both_faces_J_per_m2": 1.71, "first_layer_above_highest_ceramic_atom_angstrom": 3.0, "first_layer_to_nearest_ceramic_atom": {"In–Be": {"least_angstrom": 3.32, "mean_angstrom": 3.53, "film_atoms": 7, "film_atoms_near_the_least": 6, "near_means_within_angstrom": 0.35}, "In–O": {"least_angstrom": 2.94, "mean_angstrom": 3.32, "film_atoms": 7, "film_atoms_near_the_least": 4, "near_means_within_angstrom": 0.35}}, "in_the_top_angstrom_of_a_cell_of_the_bare_face": "2 O and 2 Be", "area_angstrom2": 70.3, "film_principal_strains": [0.0492, 0.008], "angle_as_laid_between_film_shortest_in_plane_bond_and_face_shortest_repeat_degrees": 69.7, "k_mesh": [3, 3, 1], "electron_barrier_with_HSE06_edges_eV": 4.85, "ceramic_HSE06_gap_on_its_mesh_eV": 9.62, "barrier_range_over_the_middle_atoms_eV": 0.49, "barrier_definition": "The bulk's HSE06 conduction edge, lined up on the electrostatic potential at the slab's middle atoms, less the slab's r²SCAN+rVV10 Fermi level. The range is the span of those atoms' line-ups. That span is between single sites of a thin, relaxed slab, and isn't the mean's error. In 173 test designs the innermost atoms alone moved the mean by at most about 0.25 eV.", "structure_relaxed_by_PET_MAD": {"cell_angstrom": [[0.0, 8.725, 0.0], [-8.06, -4.362, 0.0], [0.0, 0.0, 29.69]], "elements": ["Be", "Be", "Be", "Be", "Be", "Be", "O", "O", "O", "O", "O", "O", "Be", "Be", "Be", "Be", "Be", "Be", "O", "O", "O", "O", "O", "O", "Be", "Be", "Be", "Be", "Be", "Be", "O", "O", "O", "O", "O", "O", "Be", "Be", "Be", "Be", "Be", "Be", "O", "O", "O", "O", "O", "O", "Be", "Be", "Be", "Be", "Be", "Be", "O", "O", "O", "O", "O", "O", "Be", "Be", "Be", "Be", "Be", "Be", "O", "O", "O", "O", "O", "O", "Be", "Be", "Be", "Be", "Be", "Be", "O", "O", "O", "O", "O", "O", "Be", "Be", "Be", "Be", "Be", "Be", "O", "O", "O", "O", "O", "O", "In", "In", "In", "In", "In", "In", "In", "In", "In", "In", "In", "In", "In", "In", "In", "In", "In", "In", "In", "In", "In", "In", "In", "In", "In", "In", "In", "In"], "positions_angstrom": [[-2.687, -0.842, 5.75], [-2.687, 3.52, 5.75], [-0.0, 7.883, 5.75], [-0.0, 3.52, 5.75], [-5.374, 3.52, 5.75], [-5.374, -0.842, 5.75], [-2.688, 2.053, 5.5], [-2.688, 6.415, 5.5], [-0.001, 2.053, 5.5], [-0.001, 6.415, 5.5], [-5.374, -2.309, 5.5], [-5.374, 2.053, 5.5], [-4.031, 1.495, 6.079], [-4.031, 5.857, 6.079], [-1.344, 1.495, 6.079], [-1.344, 5.857, 6.079], [-6.717, -2.868, 6.079], [-6.717, 1.495, 6.079], [-4.031, 4.211, 6.15], [-4.031, -0.152, 6.15], [-1.344, 4.211, 6.15], [-1.344, -0.152, 6.15], [-6.718, -0.152, 6.15], [-6.718, 4.211, 6.15], [-4.03, 0.046, 7.84], [-4.03, 4.408, 7.84], [-1.344, 0.046, 7.84], [-1.344, 4.408, 7.84], [-6.717, 4.408, 7.84], [-6.717, 0.046, 7.84], [-4.03, 1.653, 7.819], [-4.03, 6.016, 7.819], [-1.344, 1.653, 7.819], [-1.344, 6.016, 7.819], [-6.717, -2.709, 7.819], [-6.717, 1.653, 7.819], [-2.687, 2.186, 8.544], [-2.687, 6.549, 8.544], [-0.0, 2.186, 8.544], [-0.0, 6.549, 8.544], [-5.373, -2.176, 8.544], [-5.373, 2.186, 8.544], [-2.687, 3.834, 8.544], [-2.687, -0.528, 8.544], [-0.0, 3.834, 8.544], [-0.0, 8.196, 8.544], [-5.373, -0.528, 8.544], [-5.373, 3.834, 8.544], [-2.688, 0.007, 10.124], [-2.687, 4.366, 10.125], [0.001, 0.006, 10.124], [-0.002, 4.367, 10.123], [-5.373, 4.366, 10.124], [-5.374, 0.006, 10.123], [-2.686, 1.644, 10.144], [-2.688, 6.009, 10.147], [0.001, 1.645, 10.145], [-0.001, 6.008, 10.145], [-5.371, -2.715, 10.146], [-5.373, 1.644, 10.146], [-4.028, 2.224, 10.814], [-4.03, -2.14, 10.82], [-1.342, 2.222, 10.818], [-1.344, 6.583, 10.816], [-6.716, -2.144, 10.818], [-6.718, 2.225, 10.814], [-4.029, 3.828, 10.862], [-4.03, -0.527, 10.88], [-1.342, 3.829, 10.861], [-1.348, -0.532, 10.866], [-6.713, -0.532, 10.865], [-6.717, 3.829, 10.858], [-4.033, -0.702, 12.578], [-4.029, 3.662, 12.576], [-1.332, -0.7, 12.562], [-1.342, 3.662, 12.572], [-6.715, 3.664, 12.573], [-6.728, -0.699, 12.556], [-4.028, 2.01, 12.529], [-4.03, 6.387, 12.537], [-1.343, 2.014, 12.527], [-1.347, 6.384, 12.532], [-6.714, -2.34, 12.529], [-6.718, 2.018, 12.529], [-2.682, 1.336, 12.927], [-2.687, 5.683, 12.912], [-8.056, -3.034, 12.92], [-8.063, 1.33, 12.921], [-5.374, 5.685, 12.913], [-5.377, 1.339, 12.916], [-2.684, 4.216, 13.179], [-2.683, -0.146, 13.226], [0.001, 4.221, 13.181], [-0.0, 8.583, 13.175], [-5.382, -0.14, 13.219], [-5.372, 4.218, 13.176], [-4.927, 5.349, 16.367], [-5.933, 8.428, 15.882], [-8.366, 6.113, 16.462], [-10.592, 3.735, 15.868], [-7.337, 2.839, 16.35], [-9.62, 9.155, 16.277], [-3.914, 11.022, 16.42], [-5.5, 3.434, 18.977], [-6.546, 6.566, 18.948], [-8.95, 4.047, 18.927], [-11.159, 1.621, 18.91], [-7.689, 9.591, 18.902], [-10.104, 7.196, 18.961], [-4.286, 8.989, 18.887], [-3.703, 4.077, 21.491], [-4.854, 7.193, 21.491], [-7.157, 4.7, 21.491], [-9.46, 2.208, 21.491], [-6.006, 10.309, 21.491], [-8.308, 7.816, 21.491], [-10.611, 5.324, 21.491], [-5.424, 5.263, 24.19], [-6.576, 8.379, 24.19], [-8.879, 5.886, 24.19], [-11.182, 3.394, 24.19], [-7.727, 2.77, 24.19], [-10.03, 9.002, 24.19], [-4.273, 10.872, 24.19]]}, "structure_relaxed_by_DFT": {"cell_angstrom": [[0.0, 8.725, 0.0], [-8.06, -4.362, 0.0], [0.0, 0.0, 29.69]], "elements": ["Be", "Be", "Be", "Be", "Be", "Be", "O", "O", "O", "O", "O", "O", "Be", "Be", "Be", "Be", "Be", "Be", "O", "O", "O", "O", "O", "O", "Be", "Be", "Be", "Be", "Be", "Be", "O", "O", "O", "O", "O", "O", "Be", "Be", "Be", "Be", "Be", "Be", "O", "O", "O", "O", "O", "O", "Be", "Be", "Be", "Be", "Be", "Be", "O", "O", "O", "O", "O", "O", "Be", "Be", "Be", "Be", "Be", "Be", "O", "O", "O", "O", "O", "O", "Be", "Be", "Be", "Be", "Be", "Be", "O", "O", "O", "O", "O", "O", "Be", "Be", "Be", "Be", "Be", "Be", "O", "O", "O", "O", "O", "O", "In", "In", "In", "In", "In", "In", "In", "In", "In", "In", "In", "In", "In", "In", "In", "In", "In", "In", "In", "In", "In", "In", "In", "In", "In", "In", "In", "In"], "positions_angstrom": [[-2.687, -0.842, 5.75], [-2.687, 3.52, 5.75], [-0.0, 7.883, 5.75], [-0.0, 3.52, 5.75], [-5.374, 3.52, 5.75], [-5.374, -0.842, 5.75], [-2.688, 2.053, 5.5], [-2.688, 6.415, 5.5], [-0.001, 2.053, 5.5], [-0.001, 6.415, 5.5], [-5.374, -2.309, 5.5], [-5.374, 2.053, 5.5], [-4.031, 1.495, 6.079], [-4.031, 5.857, 6.079], [-1.344, 1.495, 6.079], [-1.344, 5.857, 6.079], [-6.717, -2.868, 6.079], [-6.717, 1.495, 6.079], [-4.031, 4.211, 6.15], [-4.031, -0.152, 6.15], [-1.344, 4.211, 6.15], [-1.344, -0.152, 6.15], [-6.718, -0.152, 6.15], [-6.718, 4.211, 6.15], [-4.03, 0.046, 7.84], [-4.03, 4.408, 7.84], [-1.344, 0.046, 7.84], [-1.344, 4.408, 7.84], [-6.717, 4.408, 7.84], [-6.717, 0.046, 7.84], [-4.03, 1.653, 7.819], [-4.03, 6.016, 7.819], [-1.344, 1.653, 7.819], [-1.344, 6.016, 7.819], [-6.717, -2.709, 7.819], [-6.717, 1.653, 7.819], [-2.687, 2.186, 8.544], [-2.687, 6.549, 8.544], [-0.0, 2.186, 8.544], [-0.0, 6.549, 8.544], [-5.373, -2.176, 8.544], [-5.373, 2.186, 8.544], [-2.687, 3.834, 8.544], [-2.687, -0.528, 8.544], [-0.0, 3.834, 8.544], [-0.0, 8.196, 8.544], [-5.373, -0.528, 8.544], [-5.373, 3.834, 8.544], [-2.687, 0.007, 10.136], [-2.686, 4.367, 10.137], [-0.0, 0.006, 10.138], [-0.0, 4.368, 10.137], [-5.372, 4.368, 10.137], [-5.374, 0.006, 10.137], [-2.687, 1.649, 10.139], [-2.688, 6.012, 10.14], [-0.0, 1.649, 10.14], [-0.001, 6.012, 10.139], [-5.373, -2.713, 10.14], [-5.373, 1.649, 10.139], [-4.029, 2.22, 10.832], [-4.031, -2.142, 10.833], [-1.343, 2.218, 10.834], [-1.344, 6.583, 10.831], [-6.718, -2.145, 10.835], [-6.717, 2.22, 10.831], [-4.029, 3.83, 10.846], [-4.03, -0.53, 10.852], [-1.343, 3.829, 10.847], [-1.346, -0.531, 10.847], [-6.716, -0.532, 10.848], [-6.717, 3.83, 10.843], [-4.033, -0.682, 12.58], [-4.029, 3.679, 12.583], [-1.341, -0.681, 12.575], [-1.341, 3.679, 12.581], [-6.716, 3.683, 12.576], [-6.721, -0.681, 12.575], [-4.028, 2.032, 12.523], [-4.03, 6.4, 12.525], [-1.345, 2.033, 12.527], [-1.344, 6.399, 12.522], [-6.718, -2.325, 12.529], [-6.716, 2.035, 12.523], [-2.686, 1.36, 12.964], [-2.687, 5.719, 12.944], [-8.06, -3.002, 12.97], [-8.06, 1.361, 12.954], [-5.374, 5.721, 12.957], [-5.374, 1.362, 12.956], [-2.684, 4.242, 13.159], [-2.688, -0.127, 13.176], [0.0, 4.244, 13.158], [-0.0, 8.601, 13.15], [-5.377, -0.121, 13.168], [-5.373, 4.24, 13.152], [-5.082, 5.311, 16.24], [-6.198, 8.461, 16.107], [-8.495, 6.014, 16.268], [-10.817, 3.551, 16.034], [-7.423, 2.873, 16.179], [-9.743, 9.094, 16.172], [-3.93, 10.963, 16.25], [-5.437, 3.494, 18.803], [-6.56, 6.648, 18.802], [-8.905, 4.127, 18.784], [-11.173, 1.686, 18.778], [-7.73, 9.748, 18.776], [-10.032, 7.261, 18.805], [-4.27, 9.104, 18.787], [-3.623, 4.076, 21.284], [-4.774, 7.192, 21.284], [-7.077, 4.699, 21.284], [-9.38, 2.206, 21.284], [-5.926, 10.308, 21.284], [-8.228, 7.815, 21.284], [-10.531, 5.322, 21.284], [-5.344, 5.261, 23.983], [-6.496, 8.377, 23.983], [-8.799, 5.885, 23.983], [-11.102, 3.392, 23.983], [-7.647, 2.769, 23.983], [-9.95, 9.001, 23.983], [-4.193, 10.87, 23.983]]}, "notes_on_the_results": {"why_null": "Values of contact_angle_degrees that aren't known to be sound are left out."}, "run_times": ["search of a film's placings with PET-MAD (124 atoms): 50 s on 16 vCPUs (Intel Xeon).", "r²SCAN+rVV10 relaxation of a slab, 5 runs (28 to 124 atoms): 33 to 218 s each on 16 vCPUs (AMD EPYC, Intel Xeon).", "r²SCAN+rVV10 relaxation of a joined cell (124 atoms): 346 s on 16 vCPUs (Intel Xeon).", "r²SCAN+rVV10 relaxation of a bare slab, 2 runs (96 atoms): 35 to 168 s each on 16 vCPUs (AMD EPYC, Intel Xeon).", "r²SCAN+rVV10 relaxation of a bare film in the DFT code, 2 runs (28 atoms): 38 to 46 s each on 16 vCPUs (AMD EPYC, Intel Xeon).", "r²SCAN+rVV10 single point of a crystal (4 atoms): 3 s on 16 vCPUs (AMD EPYC).", "HSE06 single point of a crystal (4 atoms): 8 s on 16 vCPUs (AMD EPYC).", "r²SCAN+rVV10 single point of a joined cell (124 atoms): 40 s on 16 vCPUs (Intel Xeon)."]}